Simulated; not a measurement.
{"formula": "Cu2GeO3", "space_group": "Cc", "property": "spin–orbit splittings at the band edges", "method": {"name": "r²SCAN with spin–orbit coupling", "program": "dft", "known_error": "In our tests on 11 semiconductors with no atom heavier than tellurium, r²SCAN's split-off energies were typically 5% under the measured ones (in Carrier and Wei, arXiv:cond-mat/0403409), while its gaps are usually too narrow, and its spin splittings have had only one test against measurement (Sakano et al., arXiv:1205.3005)."}, "notes": ["The bands, and so the gap, were made self-consistent with spin–orbit coupling, with no atom moved.", "Coordinates of k are in the reciprocal axes of the conventional cell.", "The remaining notes are on the crystal's structure and ground state.", "r²SCAN binds monovalent Cu in oxides too weakly against divalent Cu and the metal, by about 0.1 eV for each Cu atom in our test against measurement. So it makes Cu₂O unstable against CuO and Cu, though the real one is stable.", "r²SCAN puts Cu's and Ag's filled d levels too high, so such a compound's gap is typically 0.8 to 1.5 eV too narrow, and can close."], "caution": "Some of these results are doubtful; see the notes after them.", "structure": {"cell": {"a": 5.486, "b": 10.647, "c": 5.364, "beta": 107.81}, "sites": [["Cu", "4a", 0, 0.1282, 0], ["Cu", "4a", 0.1721, 0.197, 0.6086], ["Ge", "4a", 0.556, 0.0827, 0.4561], ["O", "4a", 0.1832, 0.4618, 0.2957], ["O", "4a", 0.2072, 0.2769, 0.9268], ["O", "4a", 0.2228, 0.0807, 0.3657]], "relaxed_in": "r²SCAN", "starting_structure": "a calculated one from the Open Quantum Materials Database"}, "values": {"r²SCAN_gap_without_the_coupling_eV": 0.34, "r²SCAN_gap_with_the_coupling_eV": 0.32, "valence_top_at": "zone-boundary point k = (0.5, 0.5, −0.5)", "conduction_bottom_at": "Γ", "valence_spin_splitting_meV": 0, "valence_spin_splitting_coefficient_α_eV_Å": 0.06, "conduction_spin_splitting_meV": 0, "conduction_spin_splitting_coefficient_α_eV_Å": 0.09}, "ground_state": {"method": "r²SCAN", "program": "dft", "energy_above_hull_meV_per_atom": 182, "magnetic_order": "none"}, "notes_on_the_results": {"notes": ["r²SCAN's gap with the coupling, 0.32 eV, is well under HSE06's with spin–orbit coupling, 1.53, which can make the spin splittings many times too large.", "Without the coupling, neither edge is a threefold level that lies clear of the other bands, so no split-off energy is given.", "Spins at the valence edge: the band's two branches lie within 1 meV of each other. Near the zone-boundary point k = (0.5, 0.5, −0.5) they part by 2αk, with a linear coefficient α of 0.06 eV Å roughly along [1 0 2] and next to nothing across it. The spins keep mostly to one axis, roughly along [2 −1 −1]. Their component along it makes up 97% of their squared length, with each direction of k weighted by its splitting squared. By the same measure, Rashba's pattern makes up 41%. The points that are equivalent to it, or nearly, have other axes, and over them all the share is 60%.", "Spins at the conduction edge: the band's two branches lie within 1 meV of each other. Near Γ they part by 2αk, with a linear coefficient α of 0.09 eV Å roughly along [2 0 3] and next to nothing across it. The spins keep mostly to one axis, along [0 1 0]. Their component along it makes up 99% of their squared length, with each direction of k weighted by its splitting squared. By the same measure, Rashba's pattern makes up 59%.", "The remaining notes are on the crystal's structure and ground state.", "The crystal's relaxation moved far from the starting structure.", "Another structure of this formula, one built by analogy in space group P2_12_12_1, lies 12 meV per atom below the crystal."]}, "run_times": {"this_property": ["r²SCAN+SOC single point with band energies (12 atoms, 5×5×5 k-mesh, with a search for the band edges over many further k-points): 38 s on 16 vCPUs (AMD EPYC)."]}}